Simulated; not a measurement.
{"formula": "C13H14O2S2", "space_group": "P-1", "property": "spin–orbit splittings at the band edges", "method": {"name": "r²SCAN with spin–orbit coupling", "program": "dft", "known_error": "In our tests on 11 semiconductors with no atom heavier than tellurium, r²SCAN's split-off energies were typically 5% under the measured ones (in Carrier and Wei, arXiv:cond-mat/0403409), while its gaps are usually too narrow, and its spin splittings have had only one test against measurement (Sakano et al., arXiv:1205.3005)."}, "notes": ["The bands, and so the gap, were made self-consistent with spin–orbit coupling, with no atom moved.", "The crystal has an inversion, which with time reversal keeps every level twofold, so no band's spins are split.", "Coordinates of k are in the reciprocal axes of the conventional cell.", "The remaining notes are on the crystal's structure and ground state.", "In a crystal of molecules, the gap in r²SCAN+rVV10 was typically 35 to 45% narrower than by G₀W₀ in our tests."], "values": {"r²SCAN_gap_without_the_coupling_eV": 2.54, "r²SCAN_gap_with_the_coupling_eV": 2.54, "valence_top_at": "zone-boundary point k = (0.5, 0, 0)", "conduction_bottom_at": "near k = (0.46, 0.17, −0.17)", "valence_spin_splitting_meV": 0, "valence_spin_splitting_coefficient_α_eV_Å": 0, "conduction_spin_splitting_meV": 0, "conduction_spin_splitting_coefficient_α_eV_Å": 0}, "structure": {"cell": {"a": 7.736, "b": 8.776, "c": 9.641, "alpha": 77.93, "beta": 70.46, "gamma": 84.05}, "sites": [["C", "2i", 0.0003, 0.303, 0.1064], ["C", "2i", 0.0613, 0.198, 0.0088], ["C", "2i", 0.097, 0.3155, 0.2015], ["C", "2i", 0.1406, 0.0984, 0.6061], ["C", "2i", 0.178, 0.2698, 0.5668], ["C", "2i", 0.2187, 0.104, 0.0065], ["C", "2i", 0.2547, 0.2215, 0.2002], ["C", "2i", 0.2904, 0.3343, 0.4148], ["C", "2i", 0.314, 0.1153, 0.1024], ["C", "2i", 0.32, 0.6808, 0.1137], ["C", "2i", 0.3381, 0.4872, 0.3714], ["C", "2i", 0.3597, 0.228, 0.3022], ["C", "2i", 0.4013, 0.7888, 0.3926], ["H", "2i", -0.011, 0.1899, 0.9322], ["H", "2i", 0.0197, 0.0756, 0.7051], ["H", "2i", 0.0492, 0.3978, 0.2769], ["H", "2i", 0.1221, 0.6237, 0.8915], ["H", "2i", 0.1213, 0.0566, 0.5134], ["H", "2i", 0.186, 0.6299, 0.151], ["H", "2i", 0.2579, 0.0314, 0.6307], ["H", "2i", 0.2655, 0.0228, 0.9294], ["H", "2i", 0.3084, 0.7911, 0.1513], ["H", "2i", 0.3773, 0.6994, -0.008], ["H", "2i", 0.3213, 0.8721, 0.3356], ["H", "2i", 0.4363, 0.0436, 0.1038], ["H", "2i", 0.426, 0.8396, 0.478], ["H", "2i", 0.4685, 0.2412, 0.6873], ["O", "2i", 0.114, 0.3541, 0.6608], ["O", "2i", 0.4945, 0.1414, 0.303], ["S", "2i", 0.2743, 0.6169, 0.495], ["S", "2i", 0.4771, 0.544, 0.1831]], "relaxed_in": "r²SCAN+rVV10", "starting_structure": "a measured one from the Crystallography Open Database"}, "ground_state": {"method": "r²SCAN+rVV10", "program": "dft", "energy_above_hull_meV_per_atom": 188, "magnetic_order": "none"}, "notes_on_the_results": {"notes": ["Without the coupling, neither edge is a threefold level that lies clear of the other bands, so no split-off energy is given.", "The remaining notes are on the crystal's structure and ground state.", "Its volume ends 5% smaller than in the measured structure from which it began. The calculation leaves out thermal and zero-point expansion."]}, "run_times": {"this_property": ["r²SCAN single point, 2 runs (62 atoms): 11 s (18 k-points) and 41 s (75 k-points) on 16 vCPUs (Intel Xeon).", "r²SCAN single point with band energies, 3 runs (62 atoms, 18 k-points): from 6 s (bands at 15 k-points) to 41 s (bands at 78 k-points) on 16 vCPUs, summing to 56 s.", "r²SCAN+SOC single point with band energies (62 atoms, 18 k-points, with a search for the band edges over many further k-points): 54 s on 16 vCPUs (Intel Xeon).", "Together these used 43 vCPU-minutes."]}}